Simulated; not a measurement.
{"formula": "Hg5SeS4", "space_group": "P3m1", "property": "point defect", "of": {"defect": "S vacancy", "site": ["S", "1b", "1/3", "2/3", 0.622]}, "method": {"name": "HSE06 supercell at one k-point, with the atoms held where r²SCAN+rVV10 left them after a search in PBEsol, and corrected for its size", "program": "VASP 6.6.1, with our DFT code for the band gap and the permittivities, and pydefect 0.10.1 for the correction", "known_error": "Seven anion vacancies' levels were 0.5 eV from measured ones on average; those tests had no host whose gap r²SCAN closes."}, "caution": "Some of these results are doubtful; see the notes after them.", "values": {"stable_charges": null, "transition_levels": null}, "structure": {"cell": {"a": 4.202, "c": 34.362}, "sites": [["Hg", "1a", 0, 0, 0], ["Hg", "1a", 0, 0, 0.1965], ["Hg", "1a", 0, 0, 0.3931], ["Hg", "1a", 0, 0, 0.5981], ["Hg", "1a", 0, 0, 0.8033], ["Hg", "1b", "1/3", "2/3", 0.0983], ["Hg", "1b", "1/3", "2/3", 0.2948], ["Hg", "1b", "1/3", "2/3", 0.491], ["Hg", "1b", "1/3", "2/3", 0.696], ["Hg", "1b", "1/3", "2/3", 0.9017], ["Se", "1a", 0, 0, 0.5206], ["Se", "1a", 0, 0, 0.7257], ["S", "1a", 0, 0, 0.1219], ["S", "1a", 0, 0, 0.3185], ["S", "1a", 0, 0, 0.9253], ["S", "1b", "1/3", "2/3", 0.0236], ["S", "1b", "1/3", "2/3", 0.2202], ["S", "1b", "1/3", "2/3", 0.4169], ["S", "1b", "1/3", "2/3", 0.622], ["S", "1b", "1/3", "2/3", 0.827]], "relaxed_in": "r²SCAN+rVV10", "starting_structure": "a calculated one from the Alexandria database"}, "ground_state": {"method": "r²SCAN+rVV10", "program": "our DFT code", "energy_above_hull_meV_per_atom": 45, "magnetic_order": "none"}, "notes_on_the_results": {"notes": ["Charges from +2 to 0 were calculated, in a supercell of 80 atoms whose images lie 8.4 Å apart. There, at one mean-value k-point, away from Γ, VASP relaxed nine defect structures with PBEsol, and then, with r²SCAN+rVV10, the best at each charge that the defect held. A relaxation stops, often at its first step in the second functional, once it is predicted to gain under 4 meV more in the first or 8 meV in the second, and that gain is counted. One that runs out of steps may have up to 50 meV left. The size correction (after Kumagai and Oba) uses a static permittivity taken as 17.0 to 18.8 by axis. In our DFT code's perturbation theory with r²SCAN a polar vibration is too near zero in frequency to fix the permittivity, and that vibration is taken as real and very soft. That functional gives this crystal next to no gap, so the permittivity is a rough one, from a coarse k-mesh that avoids the points of high symmetry, and with the response to a field in HSE06. Of three sites it is on the one that is lowest at a charge of +2, by 0.17 and 0.32 eV in PBEsol. Its other charges were started only there, and on another site its levels may differ. Of the eight sites that S has, only three were calculated.", "VASP then ran HSE06 on three of the defect's structures and on the perfect cell, with the atoms held. Those are the states that were stable in r²SCAN or might become so, and the hybrid hasn't tested any other charge. The valence-band top is the perfect cell's highest level, moved by r²SCAN's step from its k-point to the true top, and the gap of 0.1 eV is HSE06's by our DFT code. Spin–orbit coupling is left out, and may narrow that gap by up to a few tenths of an eV.", "Its levels in HSE06 aren't settled, since not every run finished soundly.", "Counting from the valence-band top, the study from r²SCAN+rVV10's energies, in the same gap, has (+2/+1) not settled; (+1/0) not settled. Not all of that study's levels are settled.", "These further numbers aren't settled. By HSE06's own states, at +2 and 0, the charge is +2 throughout the gap.", "In r²SCAN+rVV10 the crystal's bands meet or nearly do, so its step to the valence-band top is rough.", "The remaining notes are on the crystal's structure and ground state.", "The ground state's bands, in r²SCAN+rVV10, touch or overlap only slightly, and that functional can close a real gap."]}, "run_times": {"this_property": ["Our DFT code, r²SCAN single point, 2 runs (20 atoms): 18 s (36 k-points) and 2.7 min (225 k-points) on 4 vCPUs (Intel Xeon).", "Our DFT code, r²SCAN single point with band energies, 2 runs (20 atoms, 144 k-points): 29 s (bands at 64 k-points) and 62 s (bands at 170 k-points) on 16 vCPUs (AMD EPYC).", "Our DFT code, r²SCAN single point with band energies, 2 runs (20 atoms): 19 s (49 k-points, bands at 4 k-points) and 35 s (144 k-points, bands at 7 k-points) on 4 vCPUs.", "Our DFT code, HSE06 single point (20 atoms, 49 k-points): 3.8 min on 16 vCPUs (AMD EPYC).", "Our DFT code, HSE06 single point with band energies, 2 runs (20 atoms, 49 k-points, bands at 4 k-points): 2.8 min each on 32 vCPUs (AMD EPYC).", "Our DFT code, r²SCAN DFPT permittivity and Born charges with their ground state (20 atoms, 25 k-points): 6.6 min on 16 vCPUs (AMD EPYC).", "Our DFT code, HSE06 DFPT permittivity and Born charges with their ground state (20 atoms, 25 k-points): 4.2 h on 32 vCPUs (AMD EPYC).", "Our DFT code, r²SCAN DFPT Γ-point phonons with their ground state (20 atoms, 25 k-points): 5.9 min on one H100 GPU.", "pydefect, finite-size charge corrections, 17 runs: 2 to 6 s each on 4 vCPUs, summing to 57 s.", "Its runs, timed or not, include those on the perfect crystal, and the semilocal search for the defect's structures."]}}